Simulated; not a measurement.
{"formula": "Tl5AuCl4", "space_group": "I4/m", "property": "effective masses", "method": {"name": "r²SCAN+rVV10 without spin–orbit coupling or phonons, as the bare bands' conductivity masses, averaged over each edge's carriers at 300 K", "program": "The DFT code and BoltzTraP2 26.3.1", "known_error": "Without spin–orbit coupling, masses in compounds of Tl, Pb, Bi, Po or At can be far off, and in our tests on two lead chalcogenides were about four times the measured ones or more."}, "notes": ["A carrier's mass is the harmonic mean over directions.", "The distance to the next band is the least at one k-point, among the states within 0.1 eV of the edge.", "Spin–orbit coupling on its heavy atoms can change the masses markedly.", "Coordinates of k are in the reciprocal axes of the conventional cell.", "The remaining notes are on the crystal's structure and ground state.", "With spin–orbit coupling a gap in r²SCAN+rVV10 is usually too narrow, so it needn't be nearer the real one than the gap without."], "caution": "The crystal's structure or ground state is in some doubt; see the notes after the results.", "structure": {"cell": {"a": 9.896, "c": 6.191}, "sites": [["Tl", "2a", 0, 0, 0], ["Tl", "8h", 0.2141, 0.4045, 0], ["Au", "2b", 0, 0, 0.5], ["Cl", "8h", 0.0957, 0.6977, 0]], "relaxed_in": "r²SCAN+rVV10", "starting_structure": "a calculated one from the Alexandria database"}, "values": {"electron_mass_mₑ": 0.17, "electron_masses_by_direction_mₑ": {"in the ab plane": 7.3, "along c": 0.057}, "electron_density_of_states_mass_mₑ": 1.2, "effective_density_of_conduction_states_at_300_K_per_cm3": 3.2e+19, "conduction_bottom_at": "Γ", "distance_to_the_next_conduction_band_eV": 0.79, "hole_mass_mₑ": 0.18, "hole_masses_by_direction_mₑ": {"in the ab plane": 0.93, "along c": 0.069}, "hole_density_of_states_mass_mₑ": 0.92, "effective_density_of_valence_states_at_300_K_per_cm3": 2.2e+19, "valence_top_at": "zone-boundary point k = (0.5, 0.5, 0)", "distance_to_the_next_valence_band_eV": 1.46}, "ground_state": {"method": "r²SCAN+rVV10", "program": "dft", "energy_above_hull_meV_per_atom": 76, "magnetic_order": "none"}, "notes_on_the_results": {"notes": ["The remaining notes are on the crystal's structure and ground state.", "In our tests on compounds of Rh, Ir, Pd, Pt or Au with oxygen or a halogen, so narrow a gap in r²SCAN+rVV10 was typically 45 to 65% narrower than HSE06's, which may itself be too wide."]}, "run_times": {"this_property": ["r²SCAN+rVV10 single point with band energies, 6 runs (10 atoms, 96 k-points): from 11 s (bands at 99 k-points) to 23 s (bands at 320 k-points) on 16 vCPUs, summing to 92 s.", "BoltzTraP2, band interpolation and Boltzmann transport (10 atoms, 2 bands, 614 irreducible k-points): 12 s on 4 vCPUs (Intel Xeon).", "Together these used 25 vCPU-minutes."]}}